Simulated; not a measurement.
{"formula": "Sc3Fe7Ga2", "space_group": "R-3m", "property": "electric field gradients and quadrupole couplings", "method": {"name": "r²SCAN", "program": "dft", "known_error": "In our tests on 74 crystals, none a known magnet or with a U, 83 quadrupole couplings lay typically 10% from the measured ones, but small ones can be far off, and in four salts with nearly degenerate d orbitals Fe's Mössbauer splittings were mostly 1.6 to 3 times too large."}, "notes": ["The gradients are for atoms at rest. Vzz is the tensor's principal value of largest size. A coupling is the size of eQVzz/h, for the isotope's tabulated quadrupole moment Q (Stone, IAEA, INDC(NDS)-0833, 2021). A site's number counts its element's sites in the structure's order.", "The gradients are those of the magnetic state, whose order, uneven filling of the orbitals or slight distortion can give a site a gradient or an asymmetry that the structure's symmetry forbids. Where it makes a site's atoms differ, the largest is given. An NQR line leaves out the hyperfine field of that order, which would split it.", "The remaining notes are on the crystal's structure and ground state.", "r²SCAN puts the magnetic metals Cr, Fe and Co too low in energy beside many of their compounds, so one that has been made can seem unstable, most of all where that element is among its competing phases.", "r²SCAN can give a metal moments that are too large, or that the real one lacks, and can choose the wrong order."], "values": {"sites": {"Sc1": {"Vzz_1e21_V_per_m2": 0.23, "asymmetry": 0.0, "isotope": "45Sc", "quadrupole_coupling_size_MHz": 1.22, "highest_NQR_line_MHz": 0.261}, "Sc2": {"Vzz_1e21_V_per_m2": 0.33, "asymmetry": 0.0, "isotope": "45Sc", "quadrupole_coupling_size_MHz": 1.77, "highest_NQR_line_MHz": 0.38}, "Fe1": {"Vzz_1e21_V_per_m2": -7.32, "asymmetry": 0.0}, "Fe2": {"Vzz_1e21_V_per_m2": -7.05, "asymmetry": 0.06}, "Ga": {"Vzz_1e21_V_per_m2": -9.01, "asymmetry": 0.0, "Vzz_axis": "along c", "isotope": "69Ga", "quadrupole_coupling_size_MHz": 37.3, "highest_NQR_line_MHz": 18.6}}}, "structure": {"cell": {"a": 5.04, "c": 23.978}, "sites": [["Sc", "3a", 0, 0, 0], ["Sc", "6c", 0, 0, 0.1416], ["Fe", "3b", 0, 0, 0.5], ["Fe", "18h", 0.1665, 0.8335, 0.2488], ["Ga", "6c", 0, 0, 0.3328]], "relaxed_in": "r²SCAN", "starting_structure": "a guess, made by putting other elements into a known structure and scaling its cell"}, "ground_state": {"method": "r²SCAN", "program": "dft", "energy_above_hull_meV_per_atom": 46, "magnetic_order": "ferrimagnetic"}, "notes_on_the_results": {"notes": ["By Löwdin's projections, Ga's p orbital along the axis of Vzz holds 1.05 electrons, and the two across it 0.86 each on average. These counts move charge from anions to cations, so they compare only between sites with like neighbours, and to about 0.03 electron. In our tests an imbalance of under 0.2 electron followed the gradient poorly.", "At Sc1, Sc2, Fe1 and Fe2, a coarser mesh of k-points may change the gradient by up to a quarter, or by 0.04 × 10²¹ V/m² where it is small."]}, "run_times": {"this_property": ["r²SCAN single point with electric field gradients, 2 runs (12 atoms, spin-polarised): 28 s (1,323 k-points) and 36 s (500 k-points) on 16 vCPUs.", "r²SCAN single point (12 atoms, 784 k-points, spin-polarised): 56 s on 16 vCPUs (Intel Xeon).", "Together these used 32 vCPU-minutes."]}}